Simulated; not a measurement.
{"formula": "Sr3Pd2Bi3", "space_group": "Cmcm", "property": "orbital make-up of the electronic states", "method": {"name": "r²SCAN+rVV10, with Löwdin's projections of the states", "program": "our DFT code", "known_error": "In our tests on 61 crystals, our DFT code and VASP agreed within 0.05 eV on a centre and 1 point on a share nine times in ten, but another choice of orbitals often changes a share by 10 to 60% of itself, and typically moves a centre by 0.1 eV, or by 0.3 for an early metal's d and 0.7 for a metal's p."}, "notes": ["Our DFT code projects the states on free atoms' orbitals, made orthogonal by Löwdin's method, and our own script averages over energy, so counts and shares are approximate.", "A shell's centre is the mean energy of the middle 80% of its filled states, over all its element's atoms, and its marks are the means around their 10% and 90% points. Its count includes its share of the bonds, so a formally empty shell has one too.", "Energies are from the Fermi level, and states are counted down to −12 eV, or −17 for Bi 6s and Bi 6p. A shell may have gaps between its marks, so its centre is a mean and needn't be a level. Weight in a distant band can pull a mark far out, and the centre too.", "Densities of states are of both spins, and are converged to about 5%, except beside narrow peaks and in dips. Those at the Fermi level are averaged over about 0.1 eV, so beside a steep edge they take in its tail.", "The rest of the states lies in shells that aren't named, such as most elements' outer s, or in no orbital, as between the atoms. Most metals' empty p shells aren't projected on, so their neighbours' counts and shares take in part of that weight.", "The empty d shell of Sr is projected on for the shares, and not for the counts.", "The d shell of Sr is wide enough to take in part of the neighbours' states, so its weight at the Fermi level can be too high.", "These states are calculated without spin–orbit coupling, which would split Bi 6p."], "values": {"filled_shells": {"Pd 4d": {"electrons_per_atom": 9.5, "centre_eV": -2.7, "lower_mark_eV": -3.7, "upper_mark_eV": -1.4}, "Bi 6s": {"electrons_per_atom": 1.8, "centre_eV": -10.93, "lower_mark_eV": -11.8, "upper_mark_eV": -7.7}, "Bi 6p": {"electrons_per_atom": 4.1, "centre_eV": -2.44, "lower_mark_eV": -4.3, "upper_mark_eV": -0.6}}, "states_at_the_fermi_level_per_eV_per_atom": 0.32, "mean_states_per_eV_per_atom_in_ranges_from_the_fermi_level": {"−1.5 to 0 eV": 0.62, "−0.3 to 0 eV": 0.4, "0 to 0.3 eV": 0.27, "0 to 1.5 eV": 0.36}, "shares_at_the_fermi_level_percent": {"Bi 6p": 47, "Sr 4d": 23, "Pd 4d": 20, "Bi 6s": 3, "the rest": 6}, "states_at_the_fermi_level_per_eV_per_atom_of_its_element": {"Sr 4d": 0.2, "Pd 4d": 0.26, "Bi 6s": 0.026, "Bi 6p": 0.41}}, "structure": {"cell": {"a": 4.805, "b": 11.705, "c": 16.222}, "sites": [["Sr", "4c", 0, 0.1344, 0.25], ["Sr", "8f", 0, 0.4134, 0.1094], ["Pd", "8f", 0, 0.2984, 0.6021], ["Bi", "4c", 0, 0.8356, 0.25], ["Bi", "8f", 0, 0.1283, 0.0346]], "relaxed_in": "r²SCAN+rVV10", "starting_structure": "a calculated one from the Alexandria database"}, "ground_state": {"method": "r²SCAN+rVV10", "program": "our DFT code", "energy_above_hull_meV_per_atom": 7, "magnetic_order": "none"}, "notes_on_the_results": {"notes": ["Within 1.5 eV of the Fermi level the density of states, per eV and atom and averaged over about 0.1 eV, is highest (0.99) at −1.45 eV. Within 1.5 eV of the Fermi level it is lowest (0.18) at +0.40 eV."]}, "run_times": {"this_property": ["Our DFT code, r²SCAN+rVV10 single point with density of states, 2 runs (16 atoms, 192 k-points, 900-point k-mesh for the density of states): 80 to 97 s each on 16 vCPUs (AMD EPYC).", "Of these, the runs added for the analysis of the shells (methods run: r²SCAN+rVV10) used 26 vCPU-minutes.", "Of these, the runs added for the analysis of the Fermi level (methods run: r²SCAN+rVV10) used 21 vCPU-minutes.", "A calculation may also rest on runs that weren't added for it."]}}